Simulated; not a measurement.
{"formula": "Ta3TeI4Cl3", "space_group": "P3m1", "property": "relaxed structure and formation energy", "method": {"name": "r²SCAN+rVV10", "program": "our DFT code", "known_error": "On layered crystals in our tests, it missed measured formation enthalpies by 0.08 eV per atom and volumes by 1.9% on average. Its competing phases and elements may have used any of our builds. Put on one zero, their energies agreed within 0.13 meV per atom in nine of ten, but about one magnetic run in fifty ended in another state."}, "notes": ["A learned potential took the relaxation's first steps, and DFT finished it. No distortion of lower symmetry was looked for, except any that an order of spins or orbitals brings, so the crystal may be unstable against one.", "The values with spin–orbit coupling rest on a further run, with no atom moved. All the others leave it out. In our tests on six compounds, our DFT code and VASP differed by 0.01 eV per atom on average in the coupling's effect on the formation energy.", "The hull is built from a list of measured and predicted phases of these elements, in the same method. Most of those were relaxed by a learned potential and then loosely by DFT, which in a few left the potential's cell as it was.", "In our tests the cohesive energies of 22 transition metals missed by 0.4 eV per atom on average, and a compound carries its elements' errors in proportion.", "A label such as I1 counts that element's sites, in the structure's order.", "The formation energy is relative to bcc Ta, trigonal Te, solid I₂ and Cl₂ molecules.", "Our list of phases has no other structure of this formula, so none was compared."], "caution": "Some of these results are doubtful; see the notes after them.", "values": {"formation_energy_eV_per_atom": -0.934, "energy_above_hull_meV_per_atom": 6, "cohesive_energy_eV_per_atom": 4.32, "band_gap_eV": 0.98, "gap_is_direct": true, "least_direct_gap_eV": 0.98, "density_g_per_cm3": 6.63, "volume_Å3_per_atom": 29.24, "magnetic_order": "none", "formation_energy_with_spin_orbit_eV_per_atom": -0.922, "band_gap_with_spin_orbit_eV": 0.96, "least_direct_gap_with_spin_orbit_eV": 0.96, "dimensions_of_bonding": 2, "is_polar": true, "nearest_neighbours_Å": {"Ta–Cl": 2.43, "Ta–Te": 2.7, "Ta–I": 2.86}, "neighbours": {"Ta": "2 Cl at 2.43 Å (92° apart), 1 Te at 2.70 Å, 3 I (2 at 2.86 and 1 at 3.06 Å) and 2 Ta at 2.89 Å [TaCl₂TeI₃ octahedron, angles 79 to 110°]", "Te": "3 Ta at 2.70 Å", "I1": "3 Ta at 3.06 Å", "I2": "2 Ta at 2.86 Å (105° apart)", "Cl": "2 Ta at 2.43 Å (73° apart)"}, "lowest_mixture_of_other_formulas": [{"formula": "Ta3TeI7", "space_group": "P6_3mc", "share_of_atoms": 0.571, "formation_energy_eV_per_atom": -0.554, "structure_is_from": "the Materials Project"}, {"formula": "Ta3TeCl7", "space_group": "P-3m1", "share_of_atoms": 0.429, "formation_energy_eV_per_atom": -1.455, "structure_is_by_analogy": true}], "energy_above_that_mixture_meV_per_atom": 6}, "structure": {"cell": {"a": 7.432, "c": 6.725}, "sites": [["Ta", "3d", 0.1295, 0.8705, 0], ["Te", "1a", 0, 0, 0.3165], ["I", "1b", "1/3", "2/3", 0.7656], ["I", "3d", 0.5026, 0.4974, 0.225], ["Cl", "3d", 0.8432, 0.1568, 0.7695]], "relaxed_in": "r²SCAN+rVV10", "before_relaxation": {"source": "a calculated one, made by putting other elements into a structure from the Materials Project or the Crystallography Open Database and relaxing it with the learned potential PET-OMat", "space_group": "P3m1", "cell": {"a": 7.53, "c": 7.201}, "sites": [["Ta", "3d", 0.1291, 0.8709, 0], ["Te", "1a", 0, 0, 0.2983], ["I", "1b", "1/3", "2/3", 0.7839], ["I", "3d", 0.5024, 0.4976, 0.2065], ["Cl", "3d", 0.8459, 0.1541, 0.7818]]}}, "notes_on_the_results": {"notes": ["Through its 1 Te, 3 I and 2 Cl, Ta shares edges with 4 Ta.", "The strongest bonds, judged by their lengths, form layers, and the shortest contact between those is Te–Cl at 3.65 Å.", "No lower state came from starting with parallel or opposed spins.", "The band gap is direct, at M.", "At its size, the gap in r²SCAN+rVV10 is typically 20 to 40% too narrow, by our tests, and can be under half the real one."]}, "run_times": {"relaxation_and_ground_state": ["The learned potential PET-MAD, first guess at the structure, which DFT may not use (11 atoms): 13 s on 4 vCPUs (AMD EPYC).", "Our DFT code, r²SCAN+rVV10 single point, 5 runs (11 atoms): from 8 s (48 k-points, light settings) to 34 s (48 k-points, spin-polarised, light settings) on 4 vCPUs (Intel Xeon), summing to 1.9 min.", "Our DFT code, r²SCAN+rVV10 relaxation, 2 runs (11 atoms): 7 s (150 k-points, 2 steps) and 12 s (4×4×4 k-mesh, 8 steps) on 16 vCPUs (Intel Xeon).", "Our DFT code, r²SCAN+rVV10 single point with band energies, 2 runs (11 atoms, 5×5×5 k-mesh): 8 s (bands at 24 k-points) and 12 s (bands at 79 k-points) on 16 vCPUs (Intel Xeon).", "Our DFT code, r²SCAN+rVV10+SOC single point with band energies (11 atoms, 48 k-points, bands at 10 k-points): 21 s on 16 vCPUs (Intel Xeon).", "Together these used 25 vCPU-minutes."]}}